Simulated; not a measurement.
{"formula": "Ca2MnN3", "space_group": "C2/c", "property": "band gap and magnetic moments under pressure", "method": {"name": "r²SCAN, from cells of slightly less and more volume with the shape and atoms relaxed, at 0 K", "program": "dft", "known_error": "In our tests of r²SCAN on nine mostly stiff crystals without moments, the gap's dE/d ln V was on average 1.0 eV from the measured one and its dE/dP 7 meV per GPa, though a soft crystal's error per GPa can be many times that, and those tests say nothing of a magnet's slopes."}, "notes": ["The remaining notes are on the crystal's structure and ground state.", "r²SCAN can choose the wrong magnetic order, or give one to a crystal that really has none."], "caution": "Some of these results are doubtful; see the notes after them.", "structure": {"cell": {"a": 5.395, "b": 10.339, "c": 11.547, "beta": 91.78}, "sites": [["Ca", "8f", 0.2395, 0.2012, 0.3535], ["Ca", "8f", 0.2414, 0.1107, 0.9236], ["Mn", "8f", 0.2416, 0.4984, 0.8379], ["N", "4e", 0, 0.4282, 0.25], ["N", "4e", 0, 0.9819, 0.25], ["N", "8f", 0.2085, 0.3345, 0.8664], ["N", "8f", 0.2355, 0.0935, 0.5393]], "relaxed_in": "r²SCAN", "starting_structure": "a guess, made by putting other elements into another crystal's structure, and relaxing or resizing it with learned potentials"}, "values": {"gap_slope_with_pressure_meV_per_GPa": 2.9, "gap_slope_with_log_volume_eV": -0.28, "least_direct_gap_slope_with_log_volume_eV": -0.28, "log_moment_slope_with_log_volume": 0.27, "hydrostatic_bulk_modulus_GPa": 98.0}, "ground_state": {"method": "r²SCAN", "program": "dft", "energy_above_hull_meV_per_atom": 0, "band_gap_eV": 0.53, "magnetic_order": "antiferromagnetic"}, "notes_on_the_results": {"notes": ["With 2% less and more volume (steps of 0.02 in ln V), and the shape and atoms relaxed, in the same magnetic order, the pressure changes by +2.07 and −1.85 GPa, which is a bulk modulus of 98.0 GPa. Each 1% of volume changes a by 0.43%, b by 0.35% and c by 0.21%, and the angles too.", "The r²SCAN gap changes by +5 meV when squeezed and by −6 meV when stretched, so dE/d ln V is −0.28 eV and dE/dP is 2.9 meV per GPa.", "The gap stays direct, so the least direct gap has nearly the same slope.", "The integral of the spin density's size, which is 0.31 μB per atom, changes by −0.59% when squeezed and by +0.49% when stretched, so d ln m/d ln V is 0.27.", "A slope of under 1 eV in the volume is within the method's error, so even its sign is unsure.", "The remaining notes are on the crystal's structure and ground state.", "Without a U, the gap in r²SCAN of a compound with moments on an open d shell can be several times too narrow."]}, "run_times": {"this_property": ["r²SCAN relaxation in a fixed cell, 9 runs (48 atoms, 72 k-points, spin-polarised): from 64 s (1 step) to 2.7 min (5 steps) on 16 vCPUs (Intel Xeon), summing to 19 min.", "r²SCAN single point with band energies, 3 runs (48 atoms, 72 k-points, spin-polarised): from 97 s (bands at 38 k-points) to 2.1 min (bands at 72 k-points) on 16 vCPUs (Intel Xeon), summing to 5.5 min.", "Together these used 6.4 vCPU-hours."]}}